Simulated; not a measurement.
{"formula": "Ti2CoAl3", "space_group": "P6_3/mmc", "property": "magnetocrystalline anisotropy and orbital moments", "method": {"name": "r²SCAN with spin–orbit coupling, in the projected form, by second variation, summed by tetrahedra", "program": "dft", "known_error": "On 20 ferromagnetic metals in our tests, given their measured structures and orders, it had the measured easy direction for 16 and the anisotropy constant within a factor of two for 10, but another order can reverse its sign. r²SCAN has no unique form for spins that can tilt. On 60 random magnets with small cells, in the DFT code but with smearing, older PAW data and coarser k-meshes, the spin–orbit part in its multicollinear form, which we trust less, differed from the projected form's by a median of 21%, and had the other sign for 6. In the projected form, second variation came within 10% of self-consistent runs for 56 of the 58 of those that had both."}, "notes": ["The anisotropy field is 2K/M, the magnetic hardness is √(K/μ₀M²), and the bound on the energy product is for a coercivity as large as that field.", "The anisotropy is for 0 K, and includes the dipolar energy. We haven't tested the orbital moments against measurements.", "The remaining notes are on the crystal's structure and ground state.", "r²SCAN puts the magnetic metals Cr, Fe and Co too low in energy beside many of their compounds, so one that has been made can seem unstable, most of all where that element is among its competing phases.", "r²SCAN can give a metal moments that are too large, or that the real one lacks, and can choose the wrong order."], "values": {"anisotropy_constant_MJ_per_m3": 0.044, "anisotropy_energy_meV_per_magnetic_atom": 0.0081, "easy_axis": "c", "direction_is_clear_of_the_k_point_error": true, "anisotropy_field_T": 0.3, "magnetic_hardness_parameter": 0.65, "bound_on_the_energy_product_kJ_per_m3": 26, "spin_magnetisation_T": 0.36, "orbital_moments_μB": {"spins along c": {"Ti": -0.003, "Co": 0.047}, "spins along a": {"Ti": -0.008, "Co": 0.042}}}, "structure": {"cell": {"a": 5.096, "c": 7.868}, "sites": [["Ti", "4f", "1/3", "2/3", 0.0633], ["Co", "2a", 0, 0, 0], ["Al", "6h", 0.8334, 0.6668, 0.25]], "relaxed_in": "r²SCAN", "starting_structure": "a calculated one from the Alexandria database"}, "ground_state": {"method": "r²SCAN", "program": "dft", "energy_above_hull_meV_per_atom": 51, "magnetic_order": "ferromagnetic"}, "notes_on_the_results": {"notes": ["Spin–orbit coupling is added to the collinear state by second variation. In r²SCAN the spin moments within atomic spheres are Ti 0.82, Co 0.81, Al −0.03 μB. The magnetic atoms are taken to be those of Ti and Co.", "The easy axis is c. Spins at right angles to it, along a, cost 0.0081 meV per magnetic atom more, so K = 0.044 MJ/m³, to within about 0.007 from the k-points and how they are summed.", "In meV per magnetic atom, the energy along a less that along c is made of +0.0110 from spin–orbit coupling in second variation with smearing, −0.0013 from removing the smearing and −0.0016 from the dipolar fields between the atoms (without a sample's shape). Half the change in each element's spin–orbit energy is Ti −0.0016, Co +0.0115, Al +0.0005. That splits what two elements cause together equally between them, and would add up to the first part if second order were exact.", "Orbital moments are means over a site's atoms, projected on orthogonalised (Löwdin) atomic orbitals, in second variation, and positive where parallel to the atom's spin.", "The dipolar part is summed over the spin density of the run without spin–orbit coupling. It leaves out each atom's field on itself, taking an atom to be all the points that lie nearest to it. With touching spheres as the atoms, it would be −0.0015 meV per magnetic atom, in place of −0.0016.", "In its projected form, r²SCAN sees the spin density only along the direction that is being tested, so a tilt of the spins away from that direction has no exchange field.", "The finest k-mesh has 2,560 points. The directions' energies are summed on it by tetrahedra, which have no smearing but converge more slowly with the k-mesh. The density, the spin and orbital moments and the elements' shares have a Gaussian smearing of 0.1 eV. The PAW data and the cutoff, of 561 eV, are the defaults of the DFT code."]}, "run_times": {"this_property": ["r²SCAN single point (12 atoms, 320 k-points, spin-polarised): 41 s on 4 vCPUs (Intel Xeon).", "NumPy and SciPy, dipolar sum over the spin density: 13 s on 4 vCPUs (Intel Xeon).", "r²SCAN single point with force-theorem magnetic anisotropy, continued from the converged state (12 atoms, 320 k-points, 2,560-point k-mesh for the non-self-consistent bands, spin-polarised): 5.0 min on 4 vCPUs (Intel Xeon).", "Together these used 24 vCPU-minutes."]}}